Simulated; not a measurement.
{"formula": "ZnSO4", "space_group": "Pnma", "property": "relaxed structure and formation energy", "method": {"name": "r²SCAN", "program": "dft", "known_error": "On oxides and halides in our tests, it missed measured formation enthalpies by 0.07 eV per atom and volumes by 1% on average. Its competing phases and elements may have used any of our builds. Put on one zero, their energies agreed within 0.13 meV per atom in nine of ten, but about one magnetic run in fifty ended in another state."}, "notes": ["The hull is built from a list of measured and predicted phases of these elements, in the same method. Most of those were relaxed by a learned potential and then loosely by DFT, which in a few left the potential's cell as it was.", "A label such as O1 counts that element's sites, in the structure's order.", "The formation energy is relative to hcp Zn, orthorhombic S₈ and O₂ molecules.", "The gap in r²SCAN is typically 20 to 30% too narrow, by our tests."], "caution": "Some of these results are doubtful; see the notes after them.", "structure": {"cell": {"a": 8.615, "b": 6.678, "c": 4.763}, "sites": [["Zn", "4a", 0, 0, 0], ["S", "4c", 0.1785, 0.25, 0.4709], ["O", "4c", 0.1261, 0.25, 0.7676], ["O", "4c", 0.353, 0.25, 0.453], ["O", "8d", 0.125, 0.0663, 0.3331]], "relaxed_in": "r²SCAN", "before_relaxation": {"source": "a measured one from the Crystallography Open Database", "space_group": "Pnma", "cell": {"a": 8.604, "b": 6.746, "c": 4.774}, "sites": [["Zn", "4a", 0, 0, 0], ["S", "4c", 0.1803, 0.25, 0.4666], ["O", "4c", 0.1279, 0.25, 0.7622], ["O", "4c", 0.3545, 0.25, 0.4522], ["O", "8d", 0.1267, 0.0689, 0.3295]]}}, "values": {"formation_energy_eV_per_atom": -1.566, "energy_above_hull_meV_per_atom": 0, "cohesive_energy_eV_per_atom": 4.2, "band_gap_eV": 4.84, "gap_is_direct": false, "least_direct_gap_eV": 4.87, "density_g_per_cm3": 3.91, "volume_Å3_per_atom": 11.42, "magnetic_order": "none", "dimensions_of_bonding": 3, "is_polar": false, "nearest_neighbours_Å": {"S–O": 1.47, "Zn–O": 1.97}, "neighbours": {"Zn": "6 O (2 at 1.97, 2 at 2.11 and 2 at 2.28 Å) [ZnO₆ octahedron, uneven bonds, angles 76 to 104°]", "S": "4 O (2 at 1.47, 1 at 1.48 and 1 at 1.51 Å)", "O1": "1 S at 1.48 Å and 2 Zn at 2.28 Å", "O2": "1 S at 1.51 Å and 2 Zn at 2.11 Å", "O3": "1 S at 1.47 Å and 1 Zn at 1.97 Å (S–O–Zn 136°)"}, "shortest_distances_of_other_pairs_Å": {"Zn–Zn": 3.34}, "lowest_mixture_of_other_formulas": [{"formula": "Zn3O(SO4)2", "space_group": "P2_1/m", "share_of_atoms": 0.583, "formation_energy_eV_per_atom": -1.571, "structure_is_from": "the Materials Project"}, {"formula": "ZnS2O7", "space_group": "P-1", "share_of_atoms": 0.417, "formation_energy_eV_per_atom": -1.439, "structure_is_by_analogy": true}], "energy_above_that_mixture_meV_per_atom": -50}, "measured": ["Measured at an unlisted temperature: a = 8.604 Å, b = 6.746 Å and c = 4.774 Å (Wildner and Giester, Mineralogy and Petrology, 1988; COD 9009831). The relaxed volume is 1.1% smaller. In the measured cell, the relaxed fractional coordinates put every atom within 0.03 Å of its measured place.", "The measured enthalpy of formation is −1.693 eV per atom, at 298 K, from recalculated earlier measurements, taken here to be of the form with space group Pnma (assessed by DeKock, Bureau of Mines Information Circular 8910, 1982).", "The measured heat capacity is 16.51 J/(K·mol of atoms), at 298 K (assessed by DeKock, Bureau of Mines Information Circular 8910, 1982).", "The measured standard entropy is 18.41 J/(K·mol of atoms), at 298.15 K, from the measured heat capacity (Weller, RI 6669, 1965).", "A measured enthalpy of formation is usually for about 298 K, and from the elements in their standard states. It includes zero-point motion and the heat that the compound and its elements take up from 0 K, which a calculated formation energy leaves out.", "Measured: cohesive energy 2389 kJ/mol (atomisation enthalpy at 298 K).", "Measured: cohesive energy 2389 kJ/mol (enthalpy of atomisation at 298.15 K).", "Measured: cohesive energy 2389 kJ/mol, or 4.1267 eV per atom (enthalpy of atomisation at 298.15 K).", "Measured: density 3.8 g/cm³.", "Measured: density 3.883 g/cm³ (zinkosite, 298 K).", "Measured: formation enthalpy -982.8 kJ/mol (orthorhombic, 298 K).", "Measured: formation enthalpy -983 kJ/mol (powder, standard thermochemical table).", "Measured: formation enthalpy -983 kJ/mol (298 K).", "Measured: volume 11.48 Å³/atom (diffraction).", "Measured: volume 11.55 Å³/atom (diffraction)."], "notes_on_the_results": {"notes": ["A learned potential took the relaxation's first steps, and DFT finished it. Its relaxation looked for no distortion of lower symmetry, except any that an order of spins or orbitals brings. A separate calculation of its harmonic phonons, in the same method, gave an imaginary mode. That may mean that the crystal would distort at 0 K. These values are for the structure as given.", "Through its 6 O, Zn shares edges with 2 Zn, and corners with 6 S. Through its 4 O, S shares corners with 6 Zn.", "Another structure of this formula, one built by analogy with a form of MgSO₄, in space group Cmcm, lies 2 meV per atom below the crystal, which counts as a tie, and its volume is about 3% smaller.", "The relaxed crystal is itself among the listed phases, one from the Materials Project, and the Materials Project or the COD lists a sample in its space group.", "No moments survive from a start with parallel spins.", "The band gap is indirect, from the zone-boundary point k = (0, 0, 0.5) to Γ. The least direct gap lies at Γ. Here k is in the reciprocal axes of the conventional cell."]}, "run_times": {"relaxation_and_ground_state": ["r²SCAN single point, 2 runs (24 atoms): 12 s (36 k-points, spin-polarised) and 15 s (144 k-points) on 4 vCPUs (AMD EPYC).", "r²SCAN relaxation (24 atoms, 36 k-points, 6 steps): 9 s on 16 vCPUs (AMD EPYC).", "r²SCAN single point with band energies (24 atoms, 36 k-points, bands at 69 k-points): 10 s on 16 vCPUs (AMD EPYC).", "r²SCAN single point with band energies (24 atoms, 36 k-points, bands at 27 k-points): 13 s on 4 vCPUs (AMD EPYC).", "Together these used 7.7 vCPU-minutes."]}}